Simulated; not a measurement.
{"formula": "Bi2MoO6", "space_group": "Cmce", "property": "barrier to an ion's migration", "of": {"ion": "Bi", "charge": 3, "mechanism": "vacancy", "path": "the easiest"}, "method": {"name": "a search for hops in the learned potential PET-MAD, which gave no path to be calculated in r²SCAN", "program": "UPET 0.3.1 and ASE 3.30", "known_error": "Ions with a charge of over 2, whose supercells err more, weren't tested against measurements, but plain r²SCAN missed 15 measured barriers of other vacancies by 0.12 eV on average."}, "notes": ["Within one search, any second potential only recalculates the energies, with no atom moved, and its figures aren't given here.", "The values leave out spin–orbit coupling.", "The remaining notes are on the crystal's structure and ground state.", "A real form can lie above another if it is made at high pressure or temperature. DFT can also misrank two forms, as r²SCAN puts rutile above anatase, and hcp Co above bcc.", "The ground state's two gaps alone don't show whether spin–orbit coupling has inverted the bands."], "caution": "The crystal's structure or ground state is in some doubt; see the notes after the results.", "values": {"barrier_eV": null}, "structure": {"cell": {"a": 5.374, "b": 16.633, "c": 5.387}, "sites": [["Bi", "8f", 0, 0.1726, 0.4769], ["Mo", "4a", 0, 0, 0], ["O", "8e", 0.25, 0.2499, 0.25], ["O", "8e", 0.25, 0.4813, 0.25], ["O", "8f", 0, 0.1099, 0.0767]], "relaxed_in": "r²SCAN", "starting_structure": "a calculated one from the Materials Project"}, "ground_state": {"method": "r²SCAN", "program": "dft", "energy_above_hull_meV_per_atom": 59, "magnetic_order": "none"}, "notes_on_the_results": {"notes": ["No barrier is given, since the perfect crystal is unstable in the learned potential PET-MAD: relaxed from small random shifts, its atoms end up to 0.5 Å from their sites, and its energy falls by 44 meV per atom, which is too far for the search to follow hops between those sites. That rests on structures that the potential relaxed and DFT didn't.", "The remaining notes are on the crystal's structure and ground state.", "The crystal lies 59 meV per atom above another structure of this formula, a measured one (COD 9011351) in space group Pca2_1.", "In r²SCAN, a gap as narrow as this crystal's is often half the real one, or less."]}, "run_times": {"this_property": ["The learned potential PET-MAD, relaxations and nudged elastic bands for a vacancy's hops, unfinished (71 atoms): 42 s on 16 vCPUs (AMD EPYC)."]}}